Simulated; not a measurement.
{"formula": "Pd2MnAl", "space_group": "Fm-3m", "property": "surface energy and work function", "of": {"face": "(1 1 1)", "terminations": ["half a plane of Pd, with Mn at 0.89 Å beneath it as cut", "half a plane of Pd, with Al at 0.89 Å beneath it as cut"]}, "method": {"name": "r²SCAN on a slab", "program": "dft", "known_error": "In our r²SCAN tests on four faces of Fe and Ni, work functions were 0.25 to 1.0 eV too low, and Fe's mean surface energy matched measurement; other magnets' are untested."}, "notes": ["The slab was started in the crystal's magnetic order, and no other was tried at the face.", "The surface stress is rough: in our test on one face of a metal, it went from 0.8 to 1.9 N/m with the mesh and the thickness.", "The moments are sizes, for each element's outermost atoms, however deep those lie. Each is within a sphere whose radius is about 0.4 of its atom's shortest bond, so a change in that bond at the face changes the value by that alone.", "The cut leaves half of one plane on each side, and a face that ends in a whole plane can have very different values.", "The cut breaks 18.3 Mn–Al (3.08 Å), 18.3 Pd–Al (2.66 Å), 18.3 Pd–Mn (2.66 Å) and 18.3 Pd–Pd (3.08 Å) bonds per nm², for the two new faces together.", "The slab's two sides differ, so its energy and stress are their means, and any pair of numbers is in the order of the terminations.", "The slab is bare and stoichiometric. A learned potential (PET-OMat) chose its cut and starting positions, from which r²SCAN relaxed it, with its middle held. A reconstruction may have been missed, and no other thickness was tried.", "The remaining notes are on the crystal's structure and ground state.", "r²SCAN can give a metal moments that are too large, or that the real one lacks, and can choose the wrong order."], "caution": "The crystal's structure or ground state is in some doubt; see the notes after the results.", "structure": {"cell": {"a": 6.151}, "sites": [["Pd", "8c", 0.25, 0.25, 0.25], ["Mn", "4a", 0, 0, 0], ["Al", "4b", 0.5, 0.5, 0.5]], "relaxed_in": "r²SCAN", "starting_structure": "a calculated one from the Materials Project", "slab": {"atoms": 24, "thickness_A": 10.7, "surface_cell": {"a": 4.35, "b": 7.53, "gamma": 90.0}}}, "values": {"mean_surface_energy_J_per_m2": 1.67, "work_function_eV": [4.14, 4.46], "mean_tensile_surface_stress_averaged_over_directions_N_per_m": 1.8, "outer_atoms_move_out_from_slab_middle_A": [{"Pd": -0.32}, {"Pd": -0.26}], "moment_within_spheres_of_topmost_atoms_μB": [{"Mn": 4.28}, {"Mn": 4.0}], "their_moment_within_spheres_in_the_crystal_μB": [{"Mn": 4.07}, {"Mn": 4.07}]}, "ground_state": {"method": "r²SCAN", "program": "dft", "energy_above_hull_meV_per_atom": 17, "magnetic_order": "ferromagnetic", "kind_of_order_is_decided_in_this_method": false}, "notes_on_the_results": {"notes": ["Another cut of this face gives 1.64 J/m², as the mean of its two sides.", "The remaining notes are on the crystal's structure and ground state.", "The magnetic order is undecided, since the lowest states are too close to rank with confidence."]}, "run_times": {"this_property": ["The learned potential PET-OMat, first guess at the structure, which DFT may not use (4 atoms): 10 s on 4 vCPUs (AMD EPYC).", "The learned potential PET-OMat, screening and relaxations of candidate slabs, 3 runs (at most 96 atoms): from 19 s (1 face) to 61 s (8 faces) on 16 vCPUs (AMD EPYC), summing to 1.8 min.", "r²SCAN relaxation in a fixed cell, 5 runs (spin-polarised, cell with vacuum): from 19 s (12 atoms, 81 k-points, 5 steps) to 77 s (32 atoms, 36 k-points, 4 steps) on 16 vCPUs (AMD EPYC), summing to 3.9 min.", "r²SCAN single point, 7 runs (spin-polarised): from 19 s (12 atoms, 169 k-points, cell with vacuum) to 2.1 min (24 atoms, 104 k-points, cell with vacuum) on 16 vCPUs (AMD EPYC), summing to 6.4 min.", "r²SCAN single point, 3 runs (4 atoms, spin-polarised): from 63 s (3,211 k-points) to 2.1 min (3,510 k-points) on 4 vCPUs (AMD EPYC), summing to 4.9 min.", "Together these used 3.6 vCPU-hours.", "These runs were for 5 cuts of its faces together."]}}